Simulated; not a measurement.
{"formula": "Mg3BiSb", "space_group": "P3m1", "property": "surface energy and band edges", "of": {"face": "(0 1 -1 1)", "terminations": ["Bi, with Mg at 1.44 Å beneath it as cut", "Sb, with Mg at 1.40 Å beneath it as cut"]}, "method": {"name": "r²SCAN+rVV10 on a slab, with HSE06 for the band edges that are marked so", "program": "dft", "known_error": "In our tests on ten faces, ionisation energies were on average 0.4 eV off in HSE06 and 0.8 in r²SCAN, and up to 1.1 and 1.7 too low (MgO), and seven faces' affinities 0.3 and 0.4 eV off on average, and up to 0.9 and 1.2; the surface energy is untested."}, "notes": ["The slab's two sides differ, so its energy and stress are their means, and any pair of numbers is in the order of the terminations.", "The slab is bare and stoichiometric. A learned potential (PET-OMat) chose its cut and starting positions, from which r²SCAN+rVV10 relaxed it, with its middle held. A reconstruction may have been missed.", "The remaining notes are on the crystal's structure and ground state.", "The ground state's two gaps alone don't show whether spin–orbit coupling has inverted the bands.", "Without spin–orbit coupling, the gap in r²SCAN+rVV10 of a compound of Pb, Bi or Po can be far wider than the real one, as it is in PbTe and Bi₂Te₃.", "With spin–orbit coupling a gap in r²SCAN+rVV10 is usually too narrow, unless the bands are inverted, so it needn't be nearer the real one than the gap without."], "caution": "Some of these results are doubtful; see the notes after them.", "values": {"mean_surface_energy_J_per_m2": 0.64, "ionisation_energy_eV": [4.75, 5.04], "electron_affinity_eV": [4.32, 4.62], "ionisation_energy_hse06_eV": [4.76, 5.07], "electron_affinity_hse06_eV": [4.33, 4.64], "mean_tensile_surface_stress_averaged_over_directions_N_per_m": -0.1, "outer_atoms_move_out_from_slab_middle_A": [{"Bi": 0.26}, {"Sb": 0.14}]}, "structure": {"cell": {"a": 4.599, "c": 7.295}, "sites": [["Mg", "1a", 0, 0, 0], ["Mg", "1b", "1/3", "2/3", 0.2624], ["Mg", "1c", "2/3", "1/3", 0.6403], ["Bi", "1a", 0, 0, 0.412], ["Sb", "1b", "1/3", "2/3", 0.8627]], "relaxed_in": "r²SCAN+rVV10", "starting_structure": "a calculated one from the Materials Project", "slab": {"atoms": 30, "thickness_A": 21.0, "surface_cell": {"a": 4.6, "b": 8.62, "gamma": 105.5}}}, "ground_state": {"method": "r²SCAN+rVV10", "program": "dft", "energy_above_hull_meV_per_atom": 6, "magnetic_order": "none"}, "notes_on_the_results": {"notes": ["The cut breaks 7.8 Mg–Bi (2.87 to 3.13 Å) and 7.8 Mg–Sb (2.84 to 3.11 Å) bonds per nm², besides 2.6 Mg–Mg (3.27 Å) contacts, for the two new faces together.", "The values leave out spin–orbit coupling, which takes the crystal's gap from 0.43 to 0.09 eV, and can move both band edges. If it inverts the bands, the real face may have states that cross the gap."]}, "run_times": {"this_property": ["The learned potential PET-OMat, first guess at the structure, which DFT may not use (5 atoms): 16 s on 4 vCPUs (Intel Xeon).", "The learned potential PET-OMat, screening and relaxations of candidate slabs, 3 runs (at most 128 atoms): from 83 s (1 face) to 4.0 min (12 faces) on 16 vCPUs (AMD EPYC), summing to 6.7 min.", "r²SCAN+rVV10 single point, 10 runs: from 14 s (30 atoms, 28 k-points, cell with vacuum) to 2.2 min (30 atoms, 84 k-points, cell with vacuum) on 16 vCPUs, summing to 8.5 min.", "r²SCAN+rVV10 single point, 9 runs: from 10 s (5 atoms, 280 k-points) to 2.2 min (5 atoms, 1,596 k-points) on 4 vCPUs, summing to 6.2 min.", "r²SCAN+rVV10 relaxation in a fixed cell, 2 runs (20 atoms, 15 k-points, cell with vacuum): 42 s (6 steps) and 2.5 min (4 steps) on 4 vCPUs (Intel Xeon).", "r²SCAN+rVV10 relaxation in a fixed cell, 4 runs (15 k-points, cell with vacuum): from 17 s (30 atoms, 5 steps) to 82 s (30 atoms, 7 steps) on 16 vCPUs, summing to 3.4 min.", "r²SCAN+rVV10 single point with band energies, 3 runs (30 atoms, 28 k-points, cell with vacuum): from 24 s (bands at 22 k-points) to 1.9 min (bands at 29 k-points) on 16 vCPUs, summing to 2.9 min.", "r²SCAN+rVV10 single point with band energies, 2 runs (5 atoms, bands at 1 k-point): 9 s (144 k-points) and 9 s (196 k-points) on 4 vCPUs (Intel Xeon).", "HSE06 single point with band energies (5 atoms, 144 k-points, bands at 1 k-point): 29 s on 16 vCPUs (AMD EPYC).", "HSE06 single point, 3 runs (20 atoms, cell with vacuum): from 66 s (12 k-points) to 82 s (8 k-points) on 16 vCPUs (Intel Xeon), summing to 3.6 min.", "Together these used 7.5 vCPU-hours.", "These runs were for 3 cuts of its faces together."]}}